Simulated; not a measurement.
{"formula": "ZnGa2S4", "space_group": "I-4", "property": "point defect", "of": {"defect": "N on S's site"}, "method": {"name": "HSE06 supercell at one k-point, with the atoms held where r²SCAN left them after a search in PBEsol, and corrected for its size", "program": "VASP 6.6.1, with our DFT code for the band gap and the permittivities, and pydefect 0.10.1 for the correction", "known_error": "Only two deep acceptors' levels were checked, which were 0.06 and 0.13 eV deeper than measured."}, "notes": ["Charges from +3 to −1 were calculated, in a supercell of 56 atoms whose images lie 10.6 Å apart. There, at one mean-value k-point, away from Γ, VASP relaxed 15 defect structures with PBEsol, and then, with r²SCAN, the best at each charge that the defect held. A relaxation stops, often at its first step in the second functional, once it is predicted to gain under 4 meV more in the first or 8 meV in the second, and that gain is counted. One that runs out of steps may have up to 50 meV left. The size correction (after Kumagai and Oba) uses a static permittivity of 8.4 to 8.9 by axis.", "Only the nearest neighbours are listed, so longer bonds may be left out.", "The remaining notes are on the crystal's structure and ground state.", "The gap in r²SCAN is typically 20 to 30% too narrow, by our tests."], "caution": "Some of these results are doubtful; see the notes after them.", "structure": {"cell": {"a": 5.311, "c": 10.399}, "sites": [["Zn", "2a", 0, 0, 0], ["Ga", "2b", 0, 0, 0.5], ["Ga", "2c", 0, 0.5, 0.25], ["S", "8g", 0.241, 0.2503, 0.6301]], "relaxed_in": "r²SCAN", "starting_structure": "a calculated one from the Materials Project"}, "values": {"host_band_gap_eV": 3.54, "stable_charges": null, "transition_levels": [{"charges": "+2/0", "above_valence_band_eV": null, "below_conduction_band_eV": null}, {"charges": "0/-1", "above_valence_band_eV": 1.37, "below_conduction_band_eV": 2.17}]}, "ground_state": {"method": "r²SCAN", "program": "our DFT code", "energy_above_hull_meV_per_atom": 0, "magnetic_order": "none"}, "notes_on_the_results": {"notes": ["VASP then ran HSE06 on five of the defect's structures and on the perfect cell, with the atoms held. Those are the states that were stable in r²SCAN or might become so, and the hybrid hasn't tested any other charge. The valence-band top is the perfect cell's highest level, moved by r²SCAN's step from its k-point to the true top, and the gap of 3.5 eV is HSE06's by our DFT code.", "The study in r²SCAN has these doubts. The closed shell at a charge of +1 came out unstable beside a stable open one, from whose structure it wasn't started. So a lower form or spin of it may have been missed, and its energy and levels aren't settled. The hybrid ran only on its structures, so a level beside a charge of +1 isn't settled here either.", "As the Fermi level rises through the gap, the defect's charge seems to go from +2 to 0, then −1. (+2/0) isn't settled, and came out 0.28 eV above the valence-band top and 3.27 eV below the conduction-band bottom. It takes more than one electron at once (negative U), and there the charge +1 lies 0.44 eV higher. (0/−1) lies 1.37 eV above the valence-band top and 2.17 eV below the conduction-band bottom.", "Counting from the valence-band top, the study from r²SCAN's energies, in the same gap, has (+2/0) at 0.16 eV; (0/−1) at 1.38 eV. Not all of that study's levels are settled.", "At a charge of −1, it has 2 Ga at 1.86 Å and 1 Zn at 1.93 Å, where S had 2 Ga at 2.29 Å and 1 Zn at 2.34 Å, and lies 0.4 Å off the site. At a charge of 0, with one unpaired electron and 83% of the atoms' spin on one N, it has 2 Ga at 1.95 Å and 1 Zn at 1.99 Å, where S had 2 Ga at 2.29 Å and 1 Zn at 2.34 Å, and lies 0.6 Å off the site. At a charge of +2, with one unpaired electron and 84% of the atoms' spin on one N and one S, it has 1 S at 1.65 Å and 2 Ga at 2.02 Å, where S had 2 Ga at 2.29 Å and 1 Zn at 2.34 Å (of which 1 Zn is now 3.96 Å away), and lies 1.1 Å off the site, and one S atom has moved 1.3 Å towards the defect's site.", "At a charge of +3, HSE06 leaves a force of 0.8 eV/Å, net of any in the perfect cell, on an atom of a localised state that misses being stable by 0.34 eV, so that state might gain up to some tenths of an eV by relaxing.", "That near the valence-band top, and at so high a charge, (+2/0) may not lie in the gap at all, given the error of the correction for the cell's size.", "HSE06 often makes so wide a gap too narrow, by a few tenths of an eV or, in the widest, by over 2 eV, so levels may lie further from one edge or both than is given, and one just inside the true gap may be missed."]}, "run_times": {"this_property": ["Our DFT code, r²SCAN single point (7 atoms, 75 k-points): 6 s on 4 vCPUs (AMD EPYC).", "Our DFT code, HSE06 single point with band energies (7 atoms, 75 k-points, bands at 3 k-points): 35 s on 16 vCPUs (AMD EPYC).", "Our DFT code, r²SCAN single point with band energies (7 atoms, 128 k-points, bands at 4 k-points): 7 s on 4 vCPUs (AMD EPYC).", "Our DFT code, r²SCAN DFPT Γ-point phonons, permittivity and Born charges with their ground state (7 atoms, 5×5×5 k-mesh, further k-points of its own for the field's response): 15 s on 16 vCPUs (AMD EPYC).", "pydefect, finite-size charge corrections, 20 runs: 2 to 3 s each on 4 vCPUs, summing to 51 s.", "Its runs, timed or not, include those on the perfect crystal, and the semilocal search for the defect's structures."]}}